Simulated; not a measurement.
{"property": "core-level binding energies and their shifts (XPS)", "surface": "Si(100)-(2×1), with one OH and one H on each dimer, and every OH on the same side of the row", "species": "SiCl2 (silicon dichloride), adsorbed whole. Its Si is bonded to 1 O of the surface. It accepts 1 hydrogen bond.", "structure_from": "r²SCAN+rVV10 in our DFT code relaxed it, after a search with a learned potential. It's the lowest structure found in which the adsorbate stays whole, but the search also met a lower product of a reaction. In that functional it lies at -1.21 eV from the clean slab and the free adsorbate.", "series": ["Core levels after adsorption of SiCl2 on Si(100), changing how the surface is ended"], "slab": "The slab was cut from the bulk crystal, with 7 atomic layers and an H-capped back. The lowest 2 layers and their H are held. The best arrangements from annealing with the learned potential PET-MAD-S were at most 0.01 eV lower in DFT. Here its cell has 57 Si, 24 H, 4 O and 2 Cl in all, on 1.18 nm², which makes 0.85 of the added species per nm². The clean face is metastable, as a rearranged form of a slab of 84 atoms lies about 0.8 eV lower in r²SCAN+rVV10.", "definition": "A binding energy is the energy that takes one electron out of that atom's core shell, with the other electrons relaxed and the nuclei held, as in the main line of an X-ray photoelectron spectrum (XPS). It counts from the clean face's vacuum level, with the substrate's own lines held where they are on the clean face, as spectra are aligned in practice. A measured spectrum counts from the sample's Fermi level, and so lies several eV lower, so it's the distances between the lines here, the substrate's included, that compare with one. A shift is this line less the other, so that a positive one is a higher binding energy. Its initial-state part is the change in the depth of the shell's Kohn–Sham level without a hole, and its final-state part is the rest, which is negative where the hole is better screened. Satellites, multiplets and vibrations are left out.", "method": "Plane-wave PAW DFT in VASP 6.6.1, in r²SCAN, HSE06 and PBEsol, all on that one structure, with a cutoff of 450 eV, real-space projectors, Gaussian smearing of 0.05 eV, a shifted 2×2 mesh, and the Coulomb kernel cut off across the vacuum. The PAW files are Si_GW, H, O and Cl_GW. Each energy is the difference of two self-consistent total energies, with and without the hole (ΔSCF). The hole is spherical and has no spin, and the rest of the core is frozen. The runs have no spin. The electron leaves the slab. Our own classical correction turns the thin slab, with a hole in every cell, into a thick solid with one hole. It treats the hole as a charge in a layered dielectric (after Komsa and Pasquarello, Phys. Rev. Lett. 110, 095505, 2013), whose permittivity is the slab's own answer to a field in r²SCAN. With a hole the bands' fillings are held, with few or no empty bands, so VASP's warnings of too few bands and of their order are expected. The energy is minimised until a step gains under 3 meV, or for at most 16 steps (twice, if those still gain over 30), in PBEsol from the ground state's orbitals, and then in each other functional from the last one's. That aims at the state which grows out of the ground state, though where the hole pulls an empty level down, electrons can drift into it. HSE06 took one point of that mesh, plus r²SCAN's change from there to the whole mesh. Charges are Bader's, from critic2, and count the hole's own. They're only a rough guide to a shift, since a hole makes its atom's basin swell, and the border between two atoms of one element moves easily. So a species' gain of Bader electrons overstates what the hole draws from the slab, most of all where its atom is bonded to the surface. A bond here is a distance within about 0.4 Å of the sum of two covalent radii.", "scale": "The calculation gives only differences, so each functional is made to match one measured line of each element, which no shift depends on: Si 2p3/2 at 107.1 eV in SiH4 gas (our estimate from the 107.3 eV that Ozaki et al., 2016 give for Si 2p, which we take for the doublet's centre); Cl 2p3/2 at 207.39 eV in HCl gas (as given by Beach, 1985); O 1s at 539.9 eV in H2O gas (as given by Ozaki et al., 2016).", "known_errors": "Our lab check was on bare and ended faces of Si, Ge, diamond and SiC, small organic molecules on Si and Ge, and bare III–V faces. r²SCAN missed 31 measured shifts between two lines of one element in one sample by 0.12 eV on average, or 25% of their mean size (HSE06 by 0.12 eV and PBEsol by 0.14 eV), and by 0.6 at most, and had the right sign in 24 of the 25 of 0.2 eV or more. It missed 6 distances between lines of unlike elements by 0.17 eV on average, or 0.06% (HSE06 by 0.16 eV and PBEsol by 0.24 eV), and by 0.3 at most. In a change of those from one species or surface to another it missed by 0.23 eV, or 25% of the changes' mean size. That met our own marks. It had no case like this one, with such a species on this sort of substrate, so these values' errors may be larger. On the molecules by which we chose the PAW files, r²SCAN's shifts differed on average from those of all-electron PySCF, whose whole core relaxes, by 0.18 eV for Si (7%; 6 molecules; 0.11 eV in the final-state part alone), 0.09 eV for Cl (3%; 7 molecules; 0.03 eV in the final-state part alone) and 0.03 eV for O (2%; 8 molecules; 0.05 eV in the final-state part alone). In tests on a few insulators and semiconductors, a line moved by 0.03 eV on average and 0.16 at most with the holes twice as far apart, at the same coverage (21 holes, in PBEsol); by 0.03 eV on average and 0.10 at most with a thicker slab (9 holes, in PBEsol); by 0.01 eV on average and 0.08 at most with a finer k-mesh (15 holes, in PBEsol); by 0.03 eV on average and 0.13 at most with a cutoff of 600 eV and exact projectors (9 holes, in r²SCAN). No shift of a surface species from a free molecule was checked against measurements, and such a one also has the error of the face's vacuum level. The lines are for this coverage, and include the field of the species in the other cells. In three PBEsol tests outside metals, a quarter of the coverage moved a line by 0.14 to 0.37 eV, or 14 to 27% of the species' change to the vacuum level. A line also depends on its structure: bonds 0.02 Å shorter moved one molecule's Hf 4f by 0.22 eV.", "substrate": {"about": "Its own lines are of a hole on one atom near the clean slab's middle, which is only 6 Å under its outermost atoms, moved by their initial-state shifts to the mean of that element's atoms there.", "binding_energy_eV": {"Si 2p3/2": {"r²SCAN": 103.57, "HSE06": 103.68, "PBEsol": 103.71}}, "standard_deviation_of_those_atoms'_levels_in_r²SCAN_eV": {"Si": 0.15}, "electronic_permittivity_in_the_slab's_middle_in_r²SCAN": 11.4, "change_of_the_vacuum_level_from_the_clean_face's_in_r²SCAN_eV": 0.59}, "lines": [{"line": "Si 2p3/2", "atom": "Si1", "which_is": "Si in SiCl2, bonded to 2 Cl, and to O of the surface", "atoms_like_it_with_itself": 1, "bond_lengths_ang": {"Cl": [2.16, 2.19], "surface O": [1.88]}, "height_over_the_clean_face's_outermost_heavy_atom_ang": 1.5, "binding_energy_eV": {"r²SCAN": 106.27, "HSE06": 106.44, "PBEsol": 106.23}, "shifts": [{"from": "the substrate's own line", "eV": {"r²SCAN": 2.7, "HSE06": 2.75, "PBEsol": 2.52}, "initial-state_part_in_r²SCAN_eV": 1.07, "final-state_part_in_r²SCAN_eV": 1.63}, {"from": "free SiCl2's Si bonded to 2 Cl", "eV": {"r²SCAN": -2.95, "HSE06": -2.99, "PBEsol": -3.0}, "initial-state_part_in_r²SCAN_eV": -1.13, "final-state_part_in_r²SCAN_eV": -1.82}], "in_r²SCAN": {"bader_charge_without_and_with_the_hole_e": [1.55, 1.51], "species'_gain_of_bader_electrons_with_the_hole": 0.33, "correction_for_the_hole's_images_already_included_eV": 2.9}}, {"line": "Cl 2p3/2", "atom": "Cl2", "which_is": "Cl in SiCl2, bonded to Si", "atoms_like_it_with_itself": 2, "bond_lengths_ang": {"Si": [2.16]}, "height_over_the_clean_face's_outermost_heavy_atom_ang": 0.5, "binding_energy_eV": {"r²SCAN": 203.26, "HSE06": 203.23, "PBEsol": 203.26}, "shifts": [{"from": "free SiCl2's Cl bonded to Si", "eV": {"r²SCAN": -2.87, "HSE06": -2.87, "PBEsol": -2.89}, "initial-state_part_in_r²SCAN_eV": -1.19, "final-state_part_in_r²SCAN_eV": -1.68}], "in_r²SCAN": {"bader_charge_without_and_with_the_hole_e": [-0.77, -0.03], "species'_gain_of_bader_electrons_with_the_hole": 0.14, "range_of_the_like_atoms'_initial-state_shifts_from_this_one_eV": [0.0, 0.13], "correction_for_the_hole's_images_already_included_eV": 2.88}}, {"line": "O 1s", "atom": "O3", "which_is": "surface O bonded to H and Si, and to Si of the species", "atoms_like_it_with_itself": 1, "bond_lengths_ang": {"H": [0.99], "Si": [1.77], "species Si": [1.88]}, "hydrogen_bonds": ["donated to O, 1.80 Å from the H"], "height_over_the_clean_face's_outermost_heavy_atom_ang": 0.0, "binding_energy_eV": {"r²SCAN": 537.72, "HSE06": 537.68, "PBEsol": 537.64}, "in_r²SCAN": {"bader_charge_without_and_with_the_hole_e": [-1.58, -0.99], "correction_for_the_hole's_images_already_included_eV": 2.71}}], "agreement_of_the_functionals": {"shifts_whose_sign_they_agree_on": 3, "shifts_whose_sign_they_disagree_on": 0, "their_mean_span": "0.10 eV, or 3% of the shifts' mean size"}, "clean_face's_top_atoms'_binding_energies_in_r²SCAN_eV": ["O bonded to H and Si, 0.0 Å deep: 536.60", "Si bonded to O and 3 Si, 1.5 Å deep: 104.55", "Si bonded to H and 3 Si, 1.5 Å deep: 103.77", "Si bonded to 4 Si, 2.8 Å deep: 103.48"], "structure": {"about": "In Å, with z along the outward normal. The atoms with lines are numbered, and the rest of the species and the slab's nearest atoms follow.", "cell_ang": [[10.872, 0.0, 0.0], [0.0, 10.872, 0.0], [0.0, 0.0, 23.0]], "atoms": ["Si1 0.00 0.00 0.00", "Cl2 -1.89 0.10 -1.03", "O3 1.00 0.35 -1.55", "Cl 0.30 -2.15 -0.21", "H 1.64 1.10 -1.43", "Si 1.14 -0.42 -3.13", "H -1.93 -2.68 -0.86", "O 2.94 2.34 -1.60", "H -2.31 3.00 -1.64", "Si 2.00 1.32 -4.43", "O -2.47 -3.10 -1.54", "H 3.18 -2.47 -1.65", "H -5.09 0.18 -1.64", "Si 2.80 -2.16 -3.06", "H 0.40 -5.29 -1.65", "H 3.44 2.70 -0.86", "Si -0.78 -1.37 -4.14"]}, "run_times": ["the ground state of a slab in VASP, in PBEsol and then r²SCAN, with its answer to a field (87 atoms): 470 s on 16 vCPUs (AMD EPYC).", "the ground state of a slab in VASP, in PBEsol and then r²SCAN and then HSE06 (87 atoms): 518 s on 16 vCPUs (AMD EPYC).", "a core hole of a slab in VASP, in PBEsol and then r²SCAN, 3 runs (87 atoms): 215 to 291 s each on 16 vCPUs (AMD EPYC, Intel Xeon).", "a core hole of a slab in VASP, in PBEsol and then r²SCAN and then HSE06, 3 runs (87 atoms): 314 to 379 s each on 16 vCPUs (AMD EPYC)."]}